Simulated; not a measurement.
{"film": "Rh", "face": "Rh(111)", "precursor": "RhF6", "co_reactants": ["HI", "H2"], "about": "A calculated cycle of thermal atomic layer deposition (ALD), in growth on one face of the film itself, so it says nothing of nucleation on another material. Its values are calculated, and use a measurement only where they say so. The precursor and the process may never have been tried, and volatility wasn't calculated. * marks an adsorbed species, (g) a gas and (s) a solid. Formulas show which atoms are joined, and no multiple bonds.", "caveat": "In rev-vdW-DF2's tests of this slab with Cl, CO and an adatom, a finer k-mesh than the energies' moved an energy of adsorption by up to 0.01 eV (0.6%), a wider cell (where the site was the same) by 0.04 eV (2.1%), and more held layers by 0.06 eV (3.0%), where the percentages are of those energies' mean size. The clean slab has no moment in rev-vdW-DF2, but r²SCAN+rVV10 has a magnetic state that is 3 meV an atom lower, which isn't used.", "series": ["Thermal ALD on Rh(111) with HI and then H2, in which the metal's precursor changes", "Thermal ALD on Rh(111) from RhF6, in which the co-reactant changes", "Thermal ALD from RhF6 and HI and then H2, in which the film or its face changes"], "conditions": "RhF6 at 10 Pa for 2 s, then HI at 100 Pa for 10 s, then H2 at 100 Pa for 10 s, each followed by 5 s in vacuum.", "method": {"slab": "The slab was cut from the crystal at rev-vdW-DF2's lattice (a = 3.811 Å), and is 6.6 Å thick, with its lowest 50% of atoms held.", "dft": "Plane-wave PAW DFT in our DFT code. Each adsorbed fragment and each step was calculated alone on a slab about 11 to 14 Å wide. Learned potentials proposed poses and paths, and rev-vdW-DF2 gave the structures and the adsorbates' harmonic vibrations. r²SCAN+rVV10, optB88-vdW and RPBE are single points on those. optB88-vdW is close kin to rev-vdW-DF2, so their agreement shows little. RPBE has no dispersion, and can leave a molecule unbound on those structures, which acts as a false barrier to its landing, so its kinetics means little for bulky precursors. r²SCAN+rVV10 would make this slab a magnet, so for states with a moment it ran without spin, and rev-vdW-DF2's change with spin was added. ", "network": "The steps were listed by rule: the loss of each ligand, the scissions of small fragments, chosen transfers of H and of ligands, and the ways to volatile products. A step outside that list may be faster. A metal complex or silane that any of our cycles doses is taken only in the pose in which it lands, even where a step makes it on the face. Some have a form that is lower by 0.2 to about 2 eV, so such a step can be far too slow.", "rates": "Harmonic transition-state theory, on the adsorbates' own modes less a saddle's lowest, with those under 50 cm⁻¹ raised to that, and ideal gases with their full entropy. There's no tunnelling, and equivalent paths count once. Diffusion and a molecule's landing in its adsorbed state are assumed to have no barrier. An atom joins or leaves a solid, with no barrier, as a bare adatom. On a flat face a lone one usually lies well above the solid, so the last ligand may leave more easily at a real step or island. A metal atom can also do so with one of the face's O, as at a kink, and in a further run with one halogen. Either can give etching, which may or may not be real. Where DFT's layers of a compound film's own elements, or of Al or Zn, gather into islands, atoms also pass straight between those and the solids, which can speed etching as well as growth, though a step's values are a lone adatom's. Other atoms first have to leave theirs.", "simulation": "Our own mean-field rate equations, with 15 sites a nm² and nothing fitted to measurements, ran from the clean face for up to 100 cycles. Residues can go on building up for thousands, so even a growth that isn't marked as still changing may later fall, or stop. By-products never return, one with a metal, Si or B but no C or H leaves no faster than its vapour pressure in that functional allows (where it isn't also a reactant, and the calculated solids and 100 Pa of O2 can make it up; RPBE's is often many powers of ten above the others', and can give false etching), and the face keeps its structure. In a cycle, residues stay on top and block the face, and a solid that their chemical potentials favour is only noted. The precursor was also run by itself, on the steps that all its cycles on this face share, and once more with its metal's carbides, nitrides, oxides and phosphides free to grow and one atomic layer of the film within reach. Any carbon of its own can also become graphite, with no barrier, in a third such run, and in no other. In those three its own O, and its N except on a nitride, are crowded as its other fragments are. No other solid has a surface of its own, so the model can miss the growth of an oxide that ends a real window. The cycles ended sooner only where they repeated exactly, or were very slow to integrate. Any others are marked as still changing if their deposit varied by over 5% plus 0.005 atoms a nm² in the last 30, unless they swing. A swing's mean can depend on the time steps. Bare foreign adatoms that are under 1e-20 a site name no solid, unless the face also holds islands of them, or bare carbon chains.", "crowding": "A fragment's binding weakens as in DFT's layers of it, or of one with the same two or more atoms other than H, and steeply beyond the densest, which a small cell can make too sharp for a large ligand. Any other, and NH3, is raised by the layer's spreading pressure times its van der Waals footprint, and if it's volatile by at most its binding. Any attraction in DFT's layers is left out, unless single atoms gather into islands. A gas with a calculated vapour pressure counts as volatile above 1e-4 Pa, a sharp switch that can itself start or stop the growth. Only this cycle's own layers lend their curves, so another cycle on this face may crowd the same fragment differently. A molecule that may lie on top of the layer takes almost no room, so one that evaporates slowly can pile up past a layer. A metal complex's saddle is raised as its reactants are, and any other by the mean of its two sides. There are no hydrogen bonds between unlike species, so NH3 and H2O are hindered too much. In 5678 of our rev-vdW-DF2 calculations of a fragment or a saddle in a layer of another, made after this rule was chosen, the mean rise was 0.52 eV, and 0.80 eV by this rule, whose mean error was 0.50 eV (77% of the rises' mean size). 40% of those layers were of O, CO, Cl or F, and 75% on pure metals. A full layer can jam, since a step's products need their whole size in it, which can give a false lack of growth. Growth can be very sensitive to those sizes: making one residue 7% smaller cut one cycle's a hundredfold, and giving fragments that differ only in H their own sizes, in place of one, moved some onsets by over 200 K, in several functionals alike. The model also assumes that H crowds only H, that bare metal atoms crowd only each other, that a co-reactant's own O, N, halogen, Si, B, Al or Zn species crowd only each other (but for O beside a halide or oxide precursor), and that all the rest crowd each other. In DFT's layers those groups do crowd each other. The assumption stands in for a real layer's defects and for reactions on top of it, so the groups' amounts can add up to more than a real face holds. One further run has a single group."}, "checks_against_measurements": ["This model missed our pass mark against published processes (70% of each outcome right, and temperatures within 50 K, better than guessing their median and 75% in order). So did an earlier version, whose cases guided its changes. It ran at its own doses, on flat faces, and is fitted to no case, but wasn't built blind to any. Growth counted, self-limited or not, at any temperature that the paper tried, unless one foreign solid stayed favoured. The figures are rev-vdW-DF2's. Its new cases are too few for a pass. Of 6 processes that grew the metal, it grew it in 3, but all of those are just old cases with one more dose. In 6 that grew an oxide or a nitride, it grew no metal, but nothing else either. For 7 precursors, its temperatures of decomposition were a mean 219 K from the published ones (42% of the absolute temperature; +162 K with its sign), or 120 K (23%; +40 K) if their carbon can become graphite, against 85 K for guessing their median. Many of the published ones are only upper bounds, and one is disputed. On the old cases, which are no test of the changes, it grew the metal in 19 of the 24 that did (RPBE in 4, and rev-vdW-DF2 in 2 if every adsorbate crowds every other), and wrongly in 3 of the 11 that didn't. It was off by 78 K (16%; +58 K) in 18 lowest reported temperatures of growth, against 47 K for guessing, and by 267 K (50%; +255 K) in 8 of decomposition, or 126 K (24%; +37 K) with graphite, against 86 K. Temperatures outside 50 to 650 °C count as those ends, and without graphite 9 of the 15 precursors didn't decompose below 650 °C. Most of the processes that grew the metal burn the ligands of Ru, Rh or Ir, and none confirms the model's growth from a chloride, or of a silicide or an aluminide.", "Against the tabulated enthalpies of 26 whole reactions of 12 precursors (halides, carbonyls and RuO₄), for each molecule of precursor, the mean absolute error was 1.57 eV (47% of the mean size) in rev-vdW-DF2, 1.59 (47%) in r²SCAN+rVV10, 1.94 (57%) in optB88-vdW and 1.76 (52%) in RPBE. Every one was too far uphill in every method, so the methods' spread doesn't show this error. VASP repeated three of them in all but RPBE, and was a further 0.05 to 0.36 eV uphill (2% to 13% of the error). In rev-vdW-DF2, 93 differences between them of over 0.3 eV (5.1 on average) were 15% off, and 95% had the right sign. So rev-vdW-DF2 missed our pass mark (0.5 eV and 15%). For 3 that burn two precursors' ligands, the mean absolute error was 5.53 eV (8.9% of the mean size) in rev-vdW-DF2, 4.46 (7.1%) in r²SCAN+rVV10, 5.67 (9.1%) in optB88-vdW and 4.88 (7.8%) in RPBE. So rev-vdW-DF2 missed our pass mark (the same).", "Against 15 barriers of small molecules on Ru, Rh, Ir and NiAl, derived from measurements (three are those of functionals that match molecular beams, one of them RPBE), the mean absolute error was 0.41 eV (46% of the mean size) in rev-vdW-DF2, 0.50 (55%) in r²SCAN+rVV10, 0.35 (39%) in optB88-vdW and 0.16 (18%) in RPBE. On average rev-vdW-DF2 put the 7 from the gas 0.56 eV (77%) too low, the 5 splittings on the surface 0.29 eV (31%) too low and the 3 recombinations 0.28 eV (22%) too high. In rev-vdW-DF2, 29 differences between them of over 0.2 eV (0.87 on average) were 58% off, and 86% had the right sign. So rev-vdW-DF2 missed our pass mark (0.2 eV and 25%, with differences under 50% off and 85% right in sign). RPBE met it. Trends between faces are barely tested. No measured case had a halogen, a precursor or a large ligand, or was on Mo or a silicide.", "Against 9 binding energies of H, O and small molecules on Ru, Rh and Ir, derived from measurements, the mean absolute error was 0.33 eV (29% of the mean size) in rev-vdW-DF2, 0.49 (43%) in r²SCAN+rVV10, 0.33 (29%) in optB88-vdW and 0.29 (25%) in RPBE. In rev-vdW-DF2, all of them were too strong. RPBE's error is mostly that of NH₃ and two alkanes, which it binds too weakly or not at all. In rev-vdW-DF2, 7 differences between them of over 0.2 eV (0.61 on average) were 25% off, and 100% had the right sign. So rev-vdW-DF2 missed our pass mark (0.2 eV and 25%, with differences under 50% off and 85% right in sign). Trends between faces are barely tested. No measured case had a halogen, a precursor or a large ligand, or was on Mo or a compound."], "this_network": {"fragments": 18, "steps": {"with a saddle": 13, "with no saddle on their lowest proposed path": 3, "dropped, since a fragment of theirs falls apart by itself": 2, "left out for want of a value": 1}, "layers": 3, "left_out": ["RhF6* + H* → RhF5* + HF*"]}, "how_steps_are_given": "Each functional's list is the reaction energy and the barrier (electronic, in eV), and log10 of the rate constant per second at 200, 300 and 400 °C. All are for the bare face, and count from reactants that lie apart, so crowding changes them. A rate is the constant times each reactant's coverage, and a landing's is for one site at its dose's pressure. The bonds and the prefactor are rev-vdW-DF2's, and the prefactor goes with the electronic barrier at 300 °C. The lists of fastest steps rank only scissions, chosen transfers and desorption, and not additions or most other reverse steps, which may be faster.", "cycle": {"simulation": "rev-vdW-DF2's at 275 °C", "outcome": "self-limited growth", "its last cycle's balance for each Rh atom, to two figures, without traces but with side reactions, which an endless supply of gas can make huge": "14 RhF6(g) + 35000 HI(g) → Rh(s) + 0.98 RhF5(g) + 12 RhF4(g) + 17000 H2(g) + 17000 I2(g) + 32 HF(g) + 0.24 I(g)", "doubt": "For its gases to leave at 275 °C, the model's crowding has to weaken their binding: I2's by at least 2.6 eV, RhF4's by at least 1.9 eV, RhF5's by at least 2.5 eV and I's by at least 1.7 eV. On a real face they may stay, or react in another way.", "route": "One closed route along that cycle's net flows, for one unit of Rh. Others run beside it, so its net reaction needn't be the balance. On balance this route takes up no HI.", "net": {"reaction": "RhF6(g) + 3 H2(g) → Rh(s) + 6 HF(g)", "electronic energy, and free energy at 200, 300 and 400 °C with each gas at 1 bar, in eV": {"rev-vdW-DF2": [-7.29, -8.49, -8.82, -9.14], "r²SCAN+rVV10": [-7.3, -8.5, -8.83, -9.15], "optB88-vdW": [-6.94, -8.14, -8.47, -8.79], "RPBE": [-7.35, -8.55, -8.88, -9.2]}, "agreement": "The functionals agree on the sign at 300 °C, where they differ by up to 0.41 eV, or 5% of its mean size.", "by_other_methods": {"about": "Enthalpy at 298 K, partly from measurement. The gases and the solid's free atoms are in each method, in Gaussians, with rev-vdW-DF2's vibrations. The atoms condense by their elements' measured enthalpies of sublimation (CRC Handbook, 2000), and a compound forms from its elements in rev-vdW-DF2. It has no spin–orbit coupling, whose lowering of a heavy atom would put deposition further downhill. No rate or simulation uses it. Against the tabulated enthalpies of 12 reductions of gaseous halides and oxides by H₂, the mean absolute error was 0.46 eV (20% of the mean size) in ωB97M-V, 0.55 (23%) in ωB97M(2) and 0.35 (15%) in CCSD(T). So ωB97M-V missed our pass mark (0.5 eV and 15%). On the 26 reactions by which the slabs' methods were checked, the mean absolute error was 0.72 eV (21% of the mean size) in ωB97M-V, 0.85 (25%) in ωB97M(2) and 0.32 (9.4%) in CCSD(T). On the 3 that burn ligands, the mean absolute error was 1.68 eV (2.7% of the mean size) in ωB97M-V, 1.68 (2.7%) in ωB97M(2) and 0.32 (2.1%) in CCSD(T) (on the 1 that gave a value). No scored case had Rh or Ir.", "enthalpy_at_25_°C_eV": {"CCSD(T)": -10.73, "ωB97M-V": -10.55, "ωB97M(2)": -9.75}}}, "doses": [{"dose": "RhF6", "sum": "RhF6(g) → Rh(s) + 6 F*", "steps": [{"step": "RhF6(g) → RhF6*", "rev-vdW-DF2": [-4.08, 0.0, 3.7, 3.7, 3.7], "r²SCAN+rVV10": [-4.72, 0.0, 3.7, 3.7, 3.7], "optB88-vdW": [-4.31, 0.0, 3.7, 3.7, 3.7], "RPBE": [-3.06, 0.0, 3.7, 3.7, 3.7]}, {"step": "RhF6* → RhF5* + F*", "rev-vdW-DF2": [-1.2, 0.32, 9.7, 10.2, 10.6], "r²SCAN+rVV10": [-1.62, 0.07, 12.3, 12.4, 12.4], "optB88-vdW": [-1.16, 0.3, 9.9, 10.4, 10.8], "RPBE": [-0.67, 0.77, 4.9, 6.2, 7.2], "bonds_at_the_saddle": "Rh–F 2.43 Å", "log10_prefactor": 13.0}, {"step": "RhF5* → RhF4* + F*", "rev-vdW-DF2": [-0.68, 0.43, 9.1, 9.8, 10.4], "r²SCAN+rVV10": [-0.82, 0.48, 8.5, 9.4, 10.0], "optB88-vdW": [-0.74, 0.42, 9.2, 10.0, 10.5], "RPBE": [-0.53, 0.44, 9.0, 9.8, 10.4], "bonds_at_the_saddle": "Rh–F 2.49 Å", "log10_prefactor": 13.7}, {"step": "RhF4* → RhF3* + F*", "rev-vdW-DF2": [0.14, 0.63, 6.8, 7.9, 8.7], "r²SCAN+rVV10": [0.33, 0.85, 4.5, 6.0, 7.1], "optB88-vdW": [0.23, 0.69, 6.1, 7.4, 8.3], "RPBE": [0.0, 0.45, 8.6, 9.5, 10.1], "bonds_at_the_saddle": "Rh–F 2.50 Å", "log10_prefactor": 13.5}, {"step": "RhF3* → RhF2* + F*", "rev-vdW-DF2": [-0.05, 0.5, 7.3, 8.3, 8.9], "r²SCAN+rVV10": [-0.18, 0.47, 7.7, 8.5, 9.1], "optB88-vdW": [-0.08, 0.46, 7.8, 8.6, 9.2], "RPBE": [0.1, 0.57, 6.6, 7.6, 8.4], "bonds_at_the_saddle": "Rh–F 1.99 Å", "log10_prefactor": 12.6}, {"step": "RhF2* → RhF* + F*", "note": "Its lowest proposed path had no saddle. Any further barrier is the height of a pose on that path over the lowest one.", "rev-vdW-DF2": [0.21, 0.4, 9.6, 10.4, 10.9], "r²SCAN+rVV10": [0.34, 0.61, 7.4, 8.5, 9.3], "optB88-vdW": [0.28, 0.46, 9.0, 9.9, 10.4], "RPBE": [0.1, 0.21, 11.7, 12.0, 12.3], "log10_prefactor": 13.9}, {"step": "RhF* → Rh* + F*", "rev-vdW-DF2": [0.64, 0.75, 4.7, 6.1, 7.0], "r²SCAN+rVV10": [0.53, 0.7, 5.2, 6.5, 7.4], "optB88-vdW": [0.6, 0.69, 5.3, 6.6, 7.5], "RPBE": [0.81, 0.83, 3.8, 5.3, 6.4], "bonds_at_the_saddle": "Rh–F 3.62 Å", "log10_prefactor": 12.7}, {"step": "Rh* → Rh(s)", "reaction_energy_eV": {"rev-vdW-DF2": -1.55, "r²SCAN+rVV10": -1.62, "optB88-vdW": -1.47, "RPBE": -1.36}}]}, {"dose": "HI", "sum": "6 HI(g) + 6 F* → 6 HF(g) + 6 I*", "steps": [{"step": "HI(g) → HI*", "times": "6", "rev-vdW-DF2": [-0.76, 0.0, 4.9, 4.8, 4.8], "r²SCAN+rVV10": [-0.9, 0.0, 4.9, 4.8, 4.8], "optB88-vdW": [-0.77, 0.0, 4.9, 4.8, 4.8], "RPBE": [-0.15, 0.0, 4.6, 4.5, 4.5]}, {"step": "HI* + F* → HF* + I*", "times": "6", "note": "Its lowest proposed path had no saddle. Any further barrier is the height of a pose on that path over the lowest one.", "rev-vdW-DF2": [-1.82, 0.0, 13.0, 13.1, 13.1], "r²SCAN+rVV10": [-1.8, 0.0, 13.0, 13.1, 13.1], "optB88-vdW": [-1.73, 0.0, 13.0, 13.1, 13.1], "RPBE": [-1.96, 0.0, 13.0, 13.1, 13.1], "log10_prefactor": 13.1}, {"step": "HF* → HF(g)", "times": "6", "rev-vdW-DF2": [0.19, 0.19, 11.6, 11.8, 12.0], "r²SCAN+rVV10": [0.25, 0.25, 11.0, 11.3, 11.5], "optB88-vdW": [0.21, 0.21, 11.4, 11.6, 11.8], "RPBE": [0.05, 0.05, 13.0, 13.0, 13.0], "log10_prefactor": 13.5}]}, {"dose": "H2", "sum": "3 H2(g) + 6 I* → 6 HI(g)", "steps": [{"step": "H2(g) → H2*", "times": "3", "rev-vdW-DF2": [-0.47, 0.0, 5.8, 5.7, 5.7], "r²SCAN+rVV10": [-0.65, 0.0, 5.8, 5.7, 5.7], "optB88-vdW": [-0.39, 0.0, 5.8, 5.7, 5.7], "RPBE": [-0.22, 0.0, 5.8, 5.7, 5.7]}, {"step": "H2* → 2 H*", "times": "3", "rev-vdW-DF2": [-0.57, 0.02, 13.0, 13.1, 13.1], "r²SCAN+rVV10": [-0.62, 0.01, 13.0, 13.1, 13.1], "optB88-vdW": [-0.53, 0.04, 13.0, 13.1, 13.1], "RPBE": [-0.53, 0.03, 13.0, 13.1, 13.1], "bonds_at_the_saddle": "H–H 1.17 Å", "log10_prefactor": 13.3}, {"step": "H* + I* → HI*", "times": "6", "note": "Its lowest proposed path had no saddle. Any further barrier is the height of a pose on that path over the lowest one.", "rev-vdW-DF2": [2.03, 2.03, -7.3, -3.4, -0.6], "r²SCAN+rVV10": [2.27, 2.27, -9.8, -5.5, -2.4], "optB88-vdW": [1.93, 1.93, -6.2, -2.5, 0.1], "RPBE": [1.83, 1.83, -5.2, -1.7, 0.8], "log10_prefactor": 14.4}, {"step": "HI* → HI(g)", "times": "6", "rev-vdW-DF2": [0.76, 0.76, 6.8, 8.0, 8.9], "r²SCAN+rVV10": [0.9, 0.9, 5.3, 6.9, 7.9], "optB88-vdW": [0.77, 0.77, 6.7, 8.0, 8.9], "RPBE": [0.15, 0.15, 13.0, 13.1, 13.1], "log10_prefactor": 14.7}]}]}, "competing_reactions": {"fastest_steps_of_each_reactant_and_ligand": {"RhF6*": [{"step": "RhF6* → RhF5* + F*", "values": "as above"}, {"step": "RhF6* → RhF6(g)", "rev-vdW-DF2": [4.08, 4.08, -26.9, -19.5, -14.4], "r²SCAN+rVV10": [4.72, 4.72, -33.8, -25.2, -19.2], "optB88-vdW": [4.31, 4.31, -29.3, -21.5, -16.0], "RPBE": [3.06, 3.06, -16.1, -10.6, -6.7], "log10_prefactor": 16.3}], "HI*": [{"step": "HI* + F* → HF* + I*", "values": "as above"}, {"step": "HI* → H* + I*", "note": "Its lowest proposed path had no saddle. Any further barrier is the height of a pose on that path over the lowest one.", "rev-vdW-DF2": [-2.03, 0.0, 13.0, 13.1, 13.1], "r²SCAN+rVV10": [-2.27, 0.0, 13.0, 13.1, 13.1], "optB88-vdW": [-1.93, 0.0, 13.0, 13.1, 13.1], "RPBE": [-1.83, 0.0, 13.0, 13.1, 13.1], "log10_prefactor": 13.1}, {"step": "HI* → HI(g)", "values": "as above"}], "H2*": [{"step": "H2* → 2 H*", "values": "as above"}, {"step": "H2* + F* → HF* + H*", "rev-vdW-DF2": [-0.36, 0.19, 10.2, 10.5, 10.7], "r²SCAN+rVV10": [-0.15, 0.32, 8.8, 9.3, 9.7], "optB88-vdW": [-0.33, 0.19, 10.2, 10.5, 10.7], "RPBE": [-0.66, 0.12, 11.0, 11.1, 11.2], "bonds_at_the_saddle": "H–H 1.00 Å, H–F 1.39 Å", "log10_prefactor": 12.1}, {"step": "H2* → H2(g)", "rev-vdW-DF2": [0.47, 0.47, 9.4, 10.2, 10.7], "r²SCAN+rVV10": [0.65, 0.65, 7.4, 8.6, 9.3], "optB88-vdW": [0.39, 0.39, 10.3, 10.9, 11.3], "RPBE": [0.22, 0.22, 12.0, 12.3, 12.6], "log10_prefactor": 14.3}]}, "the_precursor_alone": {"about": "One dose and purge of the precursor on the clean face at 400 °C, in rev-vdW-DF2's simulation.", "gases_given_off_less_taken_up_per_nm2": {"RhF6(g)": -11, "RhF5(g)": 5.4, "RhF4(g)": 4.5, "F2(g)": 2.7, "F(g)": 0.16}, "left_on_each_nm2": {"F*": 14}, "doubt": "For its gases to leave at 400 °C, the model's crowding has to weaken their binding: RhF5's by at least 2.1 eV, RhF4's by at least 1.4 eV and F2's by at least 3.0 eV. On a real face they may stay, or react in another way.", "one_of_its_routes": "RhF6(g) → RhF5(g) + F*", "steps": [{"step": "RhF6(g) → RhF6*", "values": "as above"}, {"step": "RhF6* → RhF5* + F*", "values": "as above"}, {"step": "RhF5* → RhF5(g)", "rev-vdW-DF2": [4.71, 4.71, -31.2, -22.6, -16.6], "r²SCAN+rVV10": [5.53, 5.53, -40.0, -29.8, -22.8], "optB88-vdW": [4.84, 4.84, -32.6, -23.8, -17.6], "RPBE": [3.22, 3.22, -15.3, -9.5, -5.4], "log10_prefactor": 18.8}]}, "by_thermodynamics": {"about": "Each reactant's most favourable overall reaction by itself or with the film, whatever its rate, among the calculated solids and this network's gases, by rev-vdW-DF2's free energy at 300 °C.", "RhF6": {"reaction": "Rh(s) + RhF6(g) → 2 RhF3(s)", "electronic energy, and free energy at 200, 300 and 400 °C with each gas at 1 bar, in eV": {"rev-vdW-DF2": [-3.86, -2.72, -2.49, -2.27], "r²SCAN+rVV10": [-5.12, -3.97, -3.75, -3.53], "optB88-vdW": [-4.48, -3.33, -3.11, -2.88], "RPBE": [-2.43, -1.28, -1.06, -0.84]}, "agreement": "The functionals agree on the sign at 300 °C, where they differ by up to 2.69 eV, or 103% of its mean size."}, "HI": {"reaction": "1/3 Rh(s) + HI(g) → 1/3 RhI3(s) + 1/2 H2(g)", "electronic energy, and free energy at 200, 300 and 400 °C with each gas at 1 bar, in eV": {"rev-vdW-DF2": [-0.74, -0.26, -0.17, -0.08], "r²SCAN+rVV10": [-0.83, -0.35, -0.25, -0.16], "optB88-vdW": [-0.85, -0.37, -0.28, -0.19], "RPBE": [-0.3, 0.19, 0.28, 0.37]}, "agreement": "The functionals disagree on the sign at 300 °C, where they differ by up to 0.56 eV, or 229% of its mean size."}, "H2": "none"}, "decomposition_in_the_gas": {"method": "Single points in Gaussian bases in our DFT code, on PBE0-D3(BJ) structures, for the single steps that a search with the learned potential OrbMol-v2 found likeliest. Saddles have transition-state theory's rates, and bonds that break without one a ceiling, from rejoining at every collision. The rates are for 10 Pa of the vapour in 100 Pa of N2, and are forward ones alone, so less is lost where the products rejoin. Surfaces, chains and routes of several steps aren't counted, and can be far faster. Against 5 measured rates of silanes' and aluminium alkyls' eliminations at high pressure, the rates were off by a mean factor of 18.1 in ωB97M-V, 19.8 in PBE0-D3(BJ) and 86.0 in r²SCAN-D4. As free-energy barriers, in ωB97M-V, 8 differences between them of over 0.2 eV (0.68 on average) were 29% off, and 100% had the right sign. So ωB97M-V missed our pass mark (tenfold, with differences under 50% off and 85% right in sign). No transition metal's rate was checked, nor the slowing at low pressure. These rates aren't in the simulation.", "RhF6": {"fastest_at_400_°C": "RhF6 → RhF5 + F", "doubts": ["The total lacks RhF6 → RhF4 + F2, which has no rate but may be faster."], "log10 of a ceiling on the calculated channels' forward rate per second at 200, 300 and 400 °C": {"ωB97M-V": [-1.2, 1.2, 2.8], "PBE0-D3(BJ)": [-3.8, -0.8, 1.2], "r²SCAN-D4": [-11.2, -6.3, -3.1], "ωB97M(2)": [-4.0, -0.9, 1.1], "CCSD(T)": [-1.9, 0.7, 2.3]}}, "HI": {"fastest_at_400_°C": "HI → H + I", "log10 of a ceiling on the calculated channels' forward rate per second at 200, 300 and 400 °C": {"ωB97M-V": [-24.1, -18.8, -15.0], "PBE0-D3(BJ)": [-24.3, -18.9, -15.1], "r²SCAN-D4": [-24.6, -19.2, -15.3], "ωB97M(2)": [-24.9, -19.4, -15.6], "CCSD(T)": [-25.1, -19.6, -15.7]}}, "H2": {"fastest_at_400_°C": "H2 → 2 H", "log10 of a ceiling on the calculated channels' forward rate per second at 200, 300 and 400 °C": {"ωB97M-V": [-39.8, -31.6, -25.8], "PBE0-D3(BJ)": [-38.0, -30.1, -24.5], "r²SCAN-D4": [-39.4, -31.3, -25.6], "ωB97M(2)": [-39.8, -31.6, -25.8], "CCSD(T)": [-40.2, -31.9, -26.1]}}}}, "simulated_growth": {"about": "Simulated every 25 °C. Growth is the metal's atoms a nm² in the last cycle, and counts from 0.15. It's unlimited, as in chemical vapour deposition, if it's over 30 or if a dose of the precursor by itself still deposits over a quarter as much after 200 to 1,900 s of it, on the shared steps, which lack any traps or routes that this cycle's add. That deposit may then still be changing, by tenfold or more. What one reactant deposits otherwise is named at about that share, and etching is a net loss of the metal. Such rates assume an endless supply of gas. Self-limited growth needn't be saturated, since the cycle may clear the residues that stop a reactant by itself. A window is where growth is self-limited, the metal's share of the deposit is within 9 at.% of the film's, the precursor doesn't go on depositing with its residues, and no foreign solid is named. One is named only if it's favoured at the end of every dose (in unlimited growth, of the precursor's), among the elements and the incomplete set of compounds, nearly all binary, that were calculated. The face also has to hold over one atom a nm² of each of its foreign elements, even if only in whole ligands, so a solid may be favoured within a window too. Of several, the one that gains most for each of its atoms is named, though another may be more stable. Where the cycles swing, and no solid passes that test in all of them, one that passes it in over half of them is named. All four functionals put every checked deposition from a halide, a carbonyl or RuO4 too far uphill, by about half of its enthalpy's mean size, so a lack of growth, or etching, may be false even where they agree.", "doubt": "RhF4 or RhF5 leaves as fast as its vapour pressure in the model allows at 75 to 125 °C in rev-vdW-DF2; 150 to 225 °C in r²SCAN+rVV10; 125 to 200 °C in optB88-vdW. That rate is an upper bound, and the pressure can be several powers of ten off, so any etching, onset or end of growth there is unsure. Up to 400 °C the film is etched as RhF5 in only some functionals (400 °C in RPBE), so that may be their error. Up to 400 °C the film is etched as RhF4 in only some functionals (350 to 375 °C in RPBE), so that may be their error. Near or below the simulated amounts of F*, DFT's layers rebuild the face or react, so their saturation is unsure, and a real face may go on reacting.", "rev-vdW-DF2": {"outcomes": {"50 to 125 °C": "self-limited growth", "150 to 200 °C": "no growth of Rh", "225 to 550 °C": "self-limited growth", "575 to 625 °C": "no growth of Rh", "650 °C": "etching"}, "°C": [100, 150, 200, 250, 300, 350, 400], "Rh in a cycle": [4.2, 0, 0.061, 0.31, 0.58, 0.71, 0.83], "Rh from the precursor alone": [0, 0, 0, 0, 0, 0, 0]}, "r²SCAN+rVV10": {"outcomes": {"50 °C": "no growth of Rh, with solid RhI3 favoured", "75 to 200 °C": "self-limited growth", "225 to 250 °C": "no growth of Rh", "275 to 650 °C": "self-limited growth"}, "°C": [100, 150, 200, 250, 300, 350, 400], "Rh in a cycle": [3.5, 3.5, 0.096, 0.39, 0.58, 0.65], "Rh from the precursor alone": [0, 0, 0, 0, 0, 0, 0], "at_50_°C_where_the_cycles_give_no_growth": {"left_on_each_nm2": {"H*": 16, "I*": 7.0, "RhF4*": 3.1, "RhF3*": 0.53}, "most_limiting_step": "RhF3* → RhF2* + F*, in the dose and purge of H2. Its barrier on the bare face is 0.47 eV. Made ten times faster both ways, it raises the growth a few cycles later from 1.9e-08 to 9.1e-08, the most of 17 tried that pile up no residue. Over the last 20 of 200 more cycles the mean growth is 2.6e-07 with that haste, and 3.7e-08 without."}}, "optB88-vdW": {"outcomes": {"50 °C": "self-limited growth, with solid RhI3 favoured", "75 to 175 °C": "self-limited growth", "200 °C": "no growth of Rh", "225 to 575 °C": "self-limited growth", "600 °C": "no growth of Rh", "625 to 650 °C": "etching"}, "°C": [100, 150, 200, 250, 300, 350, 400], "Rh in a cycle": [3.5, 3.5, 0.06, 0.32, 0.56, 0.68, 0.78], "Rh from the precursor alone": [0, 0, 0, 0, 0, 0, 0]}, "RPBE": {"outcomes": {"50 to 250 °C": "no growth of Rh", "275 to 325 °C": "self-limited growth", "350 to 650 °C": "etching"}, "°C": [100, 150, 200, 250, 300, 350, 400], "Rh in a cycle": [0, 0, 0.019, 0.12, 0.4, -0.98, -1.2], "Rh from the precursor alone": [0, 0, 0, 0, 0, -1.6, -1.9], "at_250_°C_where_the_cycles_give_no_growth": {"left_on_each_nm2": {"I*": 4.0}, "most_limiting_step": "RhF* → Rh* + F*, in the dose and purge of RhF6. Its barrier on the bare face is 0.83 eV. Made ten times faster both ways, it raises the growth a few cycles later from 0.12 to 0.43, the most of 15 tried that pile up no residue. Over the last 20 of 200 more cycles the mean growth is 0.43 with that haste, and 0.12 without. It makes a bare adatom, which real growth may not need."}}, "rev-vdW-DF2, if every adsorbate crowds every other": {"50 °C": "no growth of Rh, with solid RhF3 favoured", "75 °C": "self-limited growth, with solid RhF3 favoured", "100 to 125 °C": "self-limited growth", "150 to 500 °C": "no growth of Rh", "525 to 650 °C": "etching"}, "rev-vdW-DF2, if a metal atom can join or leave the film with one halogen, as at a kink": {"50 to 350 °C": "self-limited growth", "375 to 650 °C": "etching"}}, "one_simulated_cycle": {"about": "Cycle 3 of rev-vdW-DF2's simulation at 275 °C, on each nm². Only the largest amounts are given.", "doses": [{"dose": "RhF6", "gases_given_off_less_taken_up": {"RhF6(g)": -6.6, "RhF4(g)": 5.7, "RhF5(g)": 0.45}, "left_after_its_purge": {"F*": 15, "I*": 4.7}}, {"dose": "HI", "gases_given_off_less_taken_up": {"HI(g)": -16000, "I2(g)": 8000, "H2(g)": 8000, "HF(g)": 15, "I(g)": 0.11}, "left_after_its_purge": {"I*": 7.0}}, {"dose": "H2", "gases_given_off_less_taken_up": {"HI(g)": 2.3, "H2(g)": -1.1}, "left_after_its_purge": {"I*": 4.7}}]}, "simulated_window_up_to_400_°C": {"rev-vdW-DF2": "50 to 125 and 225 to 400 °C", "r²SCAN+rVV10": "75 to 200 and 275 to 400 °C", "optB88-vdW": "75 to 175 and 225 to 400 °C", "RPBE": "275 to 325 °C", "agreement": "All have one, and share 275 to 325 °C.", "rev-vdW-DF2, if every adsorbate crowds every other": "100 to 125 °C", "rev-vdW-DF2, if the steps whose tops weren't found have no barrier": "50 to 125 and 225 to 400 °C", "rev-vdW-DF2, if a metal atom can join or leave the film with one halogen, as at a kink": "50 to 350 °C", "caveat": "Within rev-vdW-DF2's window, a long dose of the precursor by itself favours solid RhF3. It might go on decomposing on that solid, which the model can't show, so a real window may end far lower.", "solids_within_a_cycle": "At 275 °C rev-vdW-DF2 favours solid RhF3 after RhF6, by 0.70 eV an atom. The model keeps such atoms on top, for another dose to remove, so a real film may be less pure, or that solid.", "self-limited growth, without the window's other conditions": {"rev-vdW-DF2": "50 to 125 and 225 to 400 °C", "r²SCAN+rVV10": "75 to 200 and 275 to 400 °C", "optB88-vdW": "50 to 175 and 225 to 400 °C", "RPBE": "275 to 325 °C"}}}